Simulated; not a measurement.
{"formula": "Mn2FeV3(PO4)6", "space_group": "P1", "property": "band gap and magnetic moments under pressure", "method": {"name": "r²SCAN+U (U = 1.7 eV on Mn, 2.5 eV on Fe and 1 eV on V), from cells of slightly less and more volume with the shape and atoms relaxed, at 0 K", "program": "dft", "known_error": "In our tests of r²SCAN on nine mostly stiff crystals without moments, the gap's dE/d ln V was on average 1.0 eV from the measured one and its dE/dP 7 meV per GPa, though a soft crystal's error per GPa can be many times that, and those tests say nothing of a magnet's slopes."}, "notes": ["The remaining notes are on the crystal's structure and ground state.", "In our tests on oxides, the gap in r²SCAN with a U missed measured ones by 0.5 eV on average, and was about as often too wide as too narrow.", "r²SCAN+U can choose the wrong magnetic order, or give one to a crystal that really has none.", "With a U, an order of the d orbitals can distort a crystal far more than it really does."], "caution": "Some of these results are doubtful; see the notes after them.", "structure": {"cell": {"a": 8.498, "b": 8.506, "c": 8.525, "alpha": 60.18, "beta": 60.32, "gamma": 60.31}, "sites": [["Mn", "1a", 0, 0, 0], ["Mn", "1a", 0.499, 0.5, 0.4973], ["Fe", "1a", 0.8542, 0.8554, 0.8543], ["V", "1a", 0.1432, 0.1444, 0.1434], ["V", "1a", 0.3549, 0.3563, 0.3548], ["V", "1a", 0.6426, 0.641, 0.6405], ["P", "1a", 0.0424, 0.4576, 0.7489], ["P", "1a", 0.2486, 0.9607, 0.5402], ["P", "1a", 0.4563, 0.7508, 0.0418], ["P", "1a", 0.5401, 0.2497, 0.9601], ["P", "1a", 0.749, 0.0424, 0.4564], ["P", "1a", 0.9593, 0.5406, 0.2475], ["O", "1a", 0.0054, 0.3817, 0.1786], ["O", "1a", 0.0131, 0.6183, 0.801], ["O", "1a", 0.0643, 0.262, 0.9149], ["O", "1a", 0.0865, 0.9522, 0.7325], ["O", "1a", 0.1171, 0.4934, 0.3189], ["O", "1a", 0.1806, 0.0066, 0.3809], ["O", "1a", 0.2379, 0.4334, 0.5836], ["O", "1a", 0.2601, 0.9164, 0.0677], ["O", "1a", 0.3197, 0.1186, 0.4934], ["O", "1a", 0.381, 0.1821, 0.0038], ["O", "1a", 0.4115, 0.7669, 0.5494], ["O", "1a", 0.4314, 0.5845, 0.2378], ["O", "1a", 0.4872, 0.7014, 0.8798], ["O", "1a", 0.4935, 0.3202, 0.1176], ["O", "1a", 0.5505, 0.4127, 0.766], ["O", "1a", 0.5836, 0.2385, 0.4323], ["O", "1a", 0.6171, 0.8022, 0.0145], ["O", "1a", 0.6974, 0.8807, 0.4864], ["O", "1a", 0.7332, 0.0876, 0.951], ["O", "1a", 0.7656, 0.5494, 0.4087], ["O", "1a", 0.8013, 0.0123, 0.6174], ["O", "1a", 0.8812, 0.4904, 0.6945], ["O", "1a", 0.9149, 0.0664, 0.2612], ["O", "1a", 0.9521, 0.7335, 0.0851]], "relaxed_in": "r²SCAN+U (U = 1.7 eV on Mn, 2.5 eV on Fe and 1 eV on V)", "starting_structure": "a calculated one from the Materials Project"}, "values": {"gap_slope_with_pressure_meV_per_GPa": -5.8, "gap_slope_with_log_volume_eV": 0.84, "least_direct_gap_slope_with_log_volume_eV": 0.87, "log_moment_slope_with_log_volume": 0.16, "hydrostatic_bulk_modulus_GPa": 144}, "ground_state": {"method": "r²SCAN+U", "program": "dft", "energy_above_hull_meV_per_atom": 0, "band_gap_eV": 0.53, "magnetic_order": "antiferromagnetic", "kind_of_order_is_decided_in_this_method": false}, "notes_on_the_results": {"notes": ["With 2% less and more volume (steps of 0.02 in ln V), and the shape and atoms relaxed, in the same magnetic order, the pressure changes by +3.02 and −2.75 GPa, which is a bulk modulus of 144 GPa. Each 1% of volume changes a by 0.37%, b by 0.37% and c by 0.38%, and the angles too.", "The r²SCAN+U gap changes by −15 meV when squeezed and by +19 meV when stretched, so dE/d ln V is 0.84 eV and dE/dP is −5.8 meV per GPa.", "The least direct gap changes by −15 meV when squeezed and by +20 meV when stretched, so its dE/d ln V is 0.87 eV and its dE/dP is −6.1 meV per GPa.", "The integral of the spin density's size, which is 0.53 μB per atom, changes by −0.31% when squeezed and by +0.31% when stretched, so d ln m/d ln V is 0.16.", "A slope of under 1 eV in the volume is within the method's error, so even its sign is unsure.", "The remaining notes are on the crystal's structure and ground state.", "The crystal's structure is within 0.1 Å of space group R3.", "The crystal's relaxation began in space group R3 with 36 atoms in the primitive cell, and didn't keep that symmetry.", "The magnetic order is undecided, since the lowest states are too close to rank with confidence."]}, "run_times": {"this_property": ["r²SCAN+U relaxation in a fixed cell, 9 runs (72 atoms, 48 k-points, spin-polarised): from 6.0 min (5 steps) to 14 min (9 steps) on 16 vCPUs (AMD EPYC), summing to 93 min.", "r²SCAN+U single point with band energies, 3 runs (72 atoms, 48 k-points, bands at 47 k-points, spin-polarised): 3.0 to 5.2 min each on 16 vCPUs (AMD EPYC), summing to 12 min.", "Together these used 28 vCPU-hours."]}}